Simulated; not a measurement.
{"formula": "Ba4Ni3C5", "space_group": "C2/m", "property": "orbital make-up of the electronic states", "method": {"name": "r²SCAN, with Löwdin's projections of the states", "program": "our DFT code", "known_error": "In our tests on 61 crystals, our DFT code and VASP agreed within 0.05 eV on a centre and 1 point on a share nine times in ten, but another choice of orbitals often changes a share by 10 to 60% of itself, and typically moves a centre by 0.1 eV, or by 0.3 for an early metal's d and 0.7 for a metal's p."}, "notes": ["Our DFT code projects the states on free atoms' orbitals, made orthogonal by Löwdin's method, and our own script averages over energy, so counts and shares are approximate.", "A shell's centre is the mean energy of the middle 80% of its filled states, over all its element's atoms, and its marks are the means around their 10% and 90% points. Its count includes its share of the bonds, so a formally empty shell has one too.", "Energies are from the Fermi level, and states are counted down to −12 eV, or −17 for Ba 5p and C 2p. A shell may have gaps between its marks, so its centre is a mean and needn't be a level. Weight in a distant band can pull a mark far out, and the centre too.", "Densities of states are of both spins, and are converged to about 5%, except beside narrow peaks and in dips. Those at the Fermi level are averaged over about 0.1 eV, so beside a steep edge they take in its tail.", "The rest of the states lies in shells that aren't named, such as most elements' outer s, or in no orbital, as between the atoms. Most metals' empty p shells aren't projected on, so their neighbours' counts and shares take in part of that weight.", "The empty d shell of Ba is projected on for the shares, and not for the counts.", "The d shell of Ba is wide enough to take in part of the neighbours' states, so its weight at the Fermi level can be too high.", "These states are calculated without spin–orbit coupling, which would split Ba 5p."], "values": {"filled_shells": {"Ba 5p": {"electrons_per_atom": 6.0, "centre_eV": -14.21, "lower_mark_eV": -14.9, "upper_mark_eV": -13.4}, "Ni 3d": {"electrons_per_atom": 8.8, "centre_eV": -1.96, "lower_mark_eV": -3.9, "upper_mark_eV": -1.0}, "C 2p": {"electrons_per_atom": 3.5, "centre_eV": -4.61, "lower_mark_eV": -10.1, "upper_mark_eV": -1.9}}, "states_at_the_fermi_level_per_eV_per_atom": 0.3, "mean_states_per_eV_per_atom_in_ranges_from_the_fermi_level": {"−1.5 to 0 eV": 0.6, "−0.3 to 0 eV": 0.24, "0 to 0.3 eV": 0.45, "0 to 1.5 eV": 0.56}, "shares_at_the_fermi_level_percent": {"Ba 5d": 48, "Ni 3d": 25, "C 2p": 16, "the rest": 11}, "states_at_the_fermi_level_per_eV_per_atom_of_its_element": {"Ba 5d": 0.44, "Ni 3d": 0.3, "C 2p": 0.12}}, "structure": {"cell": {"a": 11.74, "b": 4.018, "c": 10.65, "beta": 106.72}, "sites": [["Ba", "4i", 0.0972, 0, 0.3944], ["Ba", "4i", 0.2499, 0, 0.8458], ["Ni", "2a", 0, 0, 0], ["Ni", "4i", 0.4651, 0, 0.1544], ["C", "2b", 0, 0.5, 0], ["C", "4i", 0.3476, 0, 0.3801], ["C", "4i", 0.408, 0, 0.296]], "relaxed_in": "r²SCAN", "starting_structure": "a calculated one, made by putting other elements into a structure from the Materials Project or the Crystallography Open Database and relaxing it with the learned potential PET-OMat"}, "ground_state": {"method": "r²SCAN", "program": "our DFT code", "energy_above_hull_meV_per_atom": 37, "magnetic_order": "none"}, "notes_on_the_results": {"notes": ["Within 1.5 eV of the Fermi level the density of states, per eV and atom and averaged over about 0.1 eV, is highest (1.18) at the lower end of that range. Within 1.5 eV of the Fermi level it is lowest (0.21) at −0.20 eV."]}, "run_times": {"this_property": ["Our DFT code, r²SCAN single point with density of states, 2 runs (12 atoms, 324 k-points, 2,023-point k-mesh for the density of states): 67 to 71 s each on 16 vCPUs (AMD EPYC).", "Of these, the runs added for the analysis of the shells (methods run: r²SCAN) used 19 vCPU-minutes.", "Of these, the runs added for the analysis of the Fermi level (methods run: r²SCAN) used 18 vCPU-minutes.", "A calculation may also rest on runs that weren't added for it."]}}